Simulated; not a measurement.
{"formula": "Ba5Sm8Mn4O21", "space_group": "I4/m", "property": "band gap and magnetic moments under pressure", "method": {"name": "r²SCAN+U (U = 1.7 eV on Mn), from cells of slightly less and more volume with the shape and atoms relaxed, at 0 K", "program": "our DFT code", "known_error": "In our tests of r²SCAN on nine mostly stiff crystals without moments, the gap's dE/d ln V was on average 1.0 eV from the measured one and its dE/dP 7 meV per GPa, though a soft crystal's error per GPa can be many times that, and those tests say nothing of a magnet's slopes; none of those tests used our PAW files with 4f in the core."}, "notes": ["With 4f held in the core, the band edges are those of the other electrons, and the real crystal may have a 4f level between them.", "The remaining notes are on the crystal's structure and ground state.", "Sm is calculated as trivalent, with its 4f electrons held in the core, so their moment and levels are left out. Its PAW file is pslibrary's, regenerated with an added f projector that was set by agreement with VASP.", "Sm's empty 4f level may really lie below the conduction band, and narrow the gap.", "In our tests on oxides of divalent Mn or Ni, the gap in r²SCAN with a U was mostly too narrow, by up to 1.8 eV.", "r²SCAN+U can choose the wrong magnetic order, or give one to a crystal that really has none."], "values": {"gap_slope_with_pressure_meV_per_GPa": -32.5, "gap_slope_with_log_volume_eV": 3.88, "least_direct_gap_slope_with_log_volume_eV": 3.89, "log_moment_slope_with_log_volume": 0.05, "hydrostatic_bulk_modulus_GPa": 119}, "structure": {"cell": {"a": 14.111, "c": 5.843}, "sites": [["Ba", "2a", 0, 0, 0], ["Ba", "8h", 0.1371, 0.4676, 0], ["Sm", "8h", 0.1687, 0.7529, 0], ["Sm", "8h", 0.3569, 0.5886, 0], ["Mn", "8h", 0.0402, 0.2514, 0], ["O", "2b", 0, 0, 0.5], ["O", "8h", 0.0341, 0.6245, 0], ["O", "16i", 0.047, 0.8213, 0.2487], ["O", "16i", 0.1477, 0.2594, 0.247]], "relaxed_in": "r²SCAN+U (U = 1.7 eV on Mn)", "starting_structure": "a measured one from the Crystallography Open Database"}, "ground_state": {"method": "r²SCAN+U", "program": "our DFT code", "energy_above_hull_meV_per_atom": 0, "band_gap_eV": 2.25, "magnetic_order_without_4f_moments": "antiferromagnetic"}, "notes_on_the_results": {"notes": ["With 2% less and more volume (steps of 0.02 in ln V), and the shape and atoms relaxed, in the same magnetic order, the pressure changes by +2.49 and −2.28 GPa, which is a bulk modulus of 119 GPa. Each 1% of volume changes a by 0.36% and c by 0.27%.", "The r²SCAN+U gap changes by −78 meV when squeezed and by +77 meV when stretched, so dE/d ln V is 3.88 eV and dE/dP is −32.5 meV per GPa.", "The gap stays direct, so the least direct gap has nearly the same slope.", "The integral of the spin density's size, which is 0.52 μB per atom, changes by −0.11% when squeezed and by +0.10% when stretched, so d ln m/d ln V is 0.05."]}, "run_times": {"this_property": ["Our DFT code, r²SCAN+U relaxation in a fixed cell, 9 runs (76 atoms, 36 k-points, spin-polarised): from 3.8 min (2 steps) to 5.8 min (5 steps) on 16 vCPUs, summing to 43 min.", "Our DFT code, r²SCAN+U single point with band energies, 3 runs (76 atoms, 36 k-points, bands at 43 k-points, spin-polarised): 3.0 to 4.2 min each on 16 vCPUs, summing to 10 min.", "Together these used 14 vCPU-hours."]}}